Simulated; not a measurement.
{"formula": "K2LiBaBr5", "space_group": "Cmc2_1", "property": "orbital make-up of the electronic states", "method": {"name": "r²SCAN+rVV10, with Löwdin's projections of the states", "program": "our DFT code", "known_error": "In our tests on 61 crystals, our DFT code and VASP agreed within 0.05 eV on a centre and 1 point on a share nine times in ten, but another choice of orbitals often changes a share by 10 to 60% of itself, and typically moves a centre by 0.1 eV, or by 0.3 for an early metal's d and 0.7 for a metal's p."}, "notes": ["Our DFT code projects the states on free atoms' orbitals, made orthogonal by Löwdin's method, and our own script averages over energy, so counts and shares are approximate.", "A shell's centre is the mean energy of the middle 80% of its filled states, over all its element's atoms, and its marks are the means around their 10% and 90% points. Its count includes its share of the bonds, so a formally empty shell has one too.", "Energies are from the valence-band top, and states are counted down to −17 eV. A shell may have gaps between its marks, so its centre is a mean and needn't be a level. Weight in a distant band can pull a mark far out, and the centre too.", "The shares of the highest filled and the lowest empty state are means over any states that are degenerate with them. Those within 0.3 eV can differ, since a flatter band nearby can outweigh that state.", "The rest of the states lies in shells that aren't named, such as most elements' outer s, or in no orbital, as between the atoms. Most metals' empty p shells aren't projected on, so their neighbours' counts and shares take in part of that weight.", "The empty d shell of Ba is projected on for the shares, and not for the counts.", "The d shell of Ba is wide enough to take in part of the neighbours' states, so its weight in the filled states can be too high.", "These states are calculated without spin–orbit coupling, which would split Ba 5p and Br 4p.", "The remaining notes are on the crystal's structure and ground state.", "The gap of a halide in r²SCAN+rVV10 is typically 25 to 35% too narrow, by our tests."], "caution": "The crystal's structure or ground state is in some doubt; see the notes after the results.", "structure": {"cell": {"a": 4.734, "b": 18.61, "c": 12.656}, "sites": [["K", "4a", 0, 0.1512, 0], ["K", "4a", 0, 0.1894, 0.3044], ["Li", "4a", 0, 0.5, 0.3978], ["Ba", "4a", 0, 0.0972, 0.6325], ["Br", "4a", 0, -0.0182, 0.8455], ["Br", "4a", 0, 0.3401, 0.9724], ["Br", "4a", 0, 0.363, 0.3132], ["Br", "4a", 0, 0.2724, 0.6438], ["Br", "4a", 0, 0.527, 1.0931]], "relaxed_in": "r²SCAN+rVV10", "starting_structure": "a calculated one from the Alexandria database"}, "values": {"filled_shells": {"K 3p": {"electrons_per_atom": 6.0, "centre_eV": -12.01, "lower_mark_eV": -12.3, "upper_mark_eV": -11.8}, "Ba 5p": {"electrons_per_atom": 6.0, "centre_eV": -11.3, "lower_mark_eV": -11.8, "upper_mark_eV": -11.2}, "Br 4p": {"electrons_per_atom": 5.8, "centre_eV": -1.16, "lower_mark_eV": -2.1, "upper_mark_eV": -0.3}}, "shares_within_0.3_eV_of_the_valence_band_top_percent": {"Br 4p": 98, "Ba 5d": 1, "the rest": 1}, "shares_within_0.3_eV_of_the_conduction_band_bottom_percent": {"Ba 5d": 62, "Br 4p": 5, "the rest": 33}, "shares_of_the_highest_filled_state_percent": {"Br 4p": 98, "Ba 5d": 1, "the rest": 1}, "shares_of_the_lowest_empty_state_percent": {"Ba 5d": 71, "Br 4p": 4, "the rest": 25}}, "ground_state": {"method": "r²SCAN+rVV10", "program": "our DFT code", "energy_above_hull_meV_per_atom": 18, "magnetic_order": "none"}, "notes_on_the_results": {"notes": ["The highest energy at which K 3p holds most of the states is −11.74 eV, and the next band begins 0.25 eV above that. The highest energy at which Ba 5p holds most of the states is −11.14 eV, and the next band begins 8.50 eV above that.", "The remaining notes are on the crystal's structure and ground state.", "The crystal's relaxation moved far from the starting structure."]}, "run_times": {"this_property": ["Our DFT code, r²SCAN+rVV10 single point with density of states, 2 runs (18 atoms, 108 k-points, 720-point k-mesh for the density of states): 2.6 to 3.4 min each on 16 vCPUs (Intel Xeon).", "Of these, the runs added for the analysis of the shells (methods run: r²SCAN+rVV10) used 42 vCPU-minutes.", "Of these, the runs added for the analysis of the band edges (methods run: r²SCAN+rVV10) used 54 vCPU-minutes.", "A calculation may also rest on runs that weren't added for it."]}}